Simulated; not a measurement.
{"formula": "LiAmTiO4", "space_group": "P4/nmm", "property": "magnetic ground state among collinear orders", "method": {"name": "r²SCAN", "program": "dft", "known_error": "On compounds of Ce, Yb and the actinides in our tests, it told rightly whether a magnet has a net moment or is an antiferromagnet in 29 of 41, and gave moments to 30 of 43 that have no magnetic order."}, "notes": ["The moments are spins alone, and a site's is that within a sphere whose radius is about 0.4 of its atom's shortest bond.", "A label such as O1 counts that element's sites, in the structure's order.", "The values with spin–orbit coupling rest on a further run, with no atom moved and the spins started along c. All the others leave it out.", "The polarisation is averaged over about 0.1 eV.", "Nearly all the compounds of Am from which the hull is built are copies of like elements' compounds, so a missing competing phase is likelier than usual.", "A partly filled 5f shell has several states in r²SCAN, and a calculation can end in one that is up to 0.1 eV per atom above the lowest, with another gap and another ranking of the magnetic orders. In our tests against measurement, r²SCAN bound trivalent americium too weakly, by about 0.8 eV for each Am atom, and tetravalent by 0.4. So it can make americium divalent where it really isn't.", "The moments on americium are the spins alone, without the orbital moment. In trivalent americium, the usual kind, the orbital moment cancels the spin, so americium may really have no moment.", "Without a U, r²SCAN can turn an insulating oxide or halide with moments into a metal.", "r²SCAN can give a metal moments that are too large, or that the real one lacks, and can choose the wrong order."], "caution": "Some of these results are doubtful; see the notes after them.", "structure": {"origin_choice": 2, "cell": {"a": 3.718, "c": 12.027}, "sites": [["Li", "2a", 0.75, 0.25, 0], ["Am", "2c", 0.25, 0.25, 0.3847], ["Ti", "2c", 0.25, 0.25, 0.7906], ["O", "2c", 0.25, 0.25, 0.5766], ["O", "2c", 0.25, 0.25, 0.9387], ["O", "4f", 0.75, 0.25, 0.2499]], "relaxed_in": "r²SCAN", "starting_structure": "a guess, made by putting other elements into another crystal's structure, with its cell estimated from like compounds, by learned potentials and a fit to DFT's volumes"}, "values": {"magnetic_order": "ferromagnetic", "kind_of_order_is_decided_in_this_method": false, "net_moment_μB_per_formula_unit": 6.0, "magnetisation_T": 0.84, "site_moments_μB": {"Am": [5.44, 5.34], "O1": [-0.04, -0.07]}, "spin_polarisation_at_fermi_level_percent": 100, "whole_band_gap_of_the_insulating_spin_eV": 3.02, "with_spin_orbit": {"sizes_of_spin_moments_μB": {"Am": {"from": 5.15, "to": 5.26}}, "net_spin_moment_μB_per_formula_unit": 5.84}, "without_it_on_the_same_k_points": {"sizes_of_spin_moments_μB": {"Am": {"from": 5.34, "to": 5.44}}, "net_spin_moment_μB_per_formula_unit": 6.0}, "list_of_orders_from_another_structure_or_filling": [{"order": "spins opposed in 1/4 of the Am–Am pairs at 3.73 Å, 1/4 at 3.85 Å, half at 5.27 Å and 3/4 at 9.53 Å", "energy_meV_per_magnetic_atom": -3.0}, {"order": "spins opposed in none of the Am–Am pairs at 3.73 Å, all at 3.85 Å, none at 5.27 Å and all at 9.53 Å", "energy_meV_per_magnetic_atom": -2.5}, {"order": "spins opposed in none of the Am–Am pairs at 3.73 Å, all at 3.85 Å, none at 5.27 Å and none at 9.53 Å", "energy_meV_per_magnetic_atom": -2.5}, {"order": "parallel spins", "energy_meV_per_magnetic_atom": 0}, {"order": "spins opposed in half of the Am–Am pairs at 3.73 Å, half at 3.85 Å, all at 5.27 Å and half at 9.53 Å", "energy_meV_per_magnetic_atom": 25}]}, "ground_state": {"method": "r²SCAN", "program": "dft", "energy_above_hull_meV_per_atom": 55}, "notes_on_the_results": {"notes": ["By their coarse meshes of k-points, the list's energies can be several meV off.", "The runs in the list of orders had another structure, spin state or filling of the orbitals than the ground state, so their energies don't measure the coupling of its spins.", "The magnetic order is undecided, since an order that lay near or below parallel spins in rougher runs has no final run on this structure. The values are for the lowest that has one. The pairs that O bridges at over 140° are Am–O–Am at 5.26 Å (160°).", "This is the lowest state found from 11 collinear starts. The list's distances and energies, per Am, are from rougher runs with fewer k-points, on the structure to which parallel spins first relaxed. With the two compared states relaxed and with the full k-points, the best other state lies 6.8 meV per Am higher. The list leaves out further states, from 0.0 up.", "Parallel spins gain 29 meV per Am by a distortion that changes the crystal's symmetry, to which an opposed order led. Much of that gain may come from another filling of the f orbitals, and not from the atoms' moves.", "A distortion to a lower symmetry shifts atoms by up to 0.10 Å, which is averaged out in the structure that is given. Before that averaging, half of Am has 9 O (5 at 2.35 to 2.43 and 4 at 2.73 to 2.75 Å) and half has 9 O at 2.27 to 2.60 Å.", "Another order, which lay 2.5 meV per Am below parallel spins in the rougher runs, has no final run on this state's structure. So their lead may be smaller.", "It is a half-metal, with its gap in the minority spin. r²SCAN puts the filled 5f levels of americium too high and the empty ones too low, which can close a gap, and then makes its magnetic order and spin polarisation unreliable.", "Spin–orbit coupling takes the ground state's density of states at the Fermi level from 0.14 to 0.22 per eV per atom."]}}